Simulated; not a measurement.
{"formula": "ZrNbAlC", "space_group": "P6_3mc", "property": "relaxed structure and formation energy", "method": {"name": "r²SCAN", "program": "dft", "known_error": "On alloys and other crystals with few anions or none in our tests, it missed measured formation enthalpies by 0.05 eV per atom and volumes by 1.5% on average. Its competing phases and elements may have used any of our builds. Put on one zero, their energies agreed within 0.13 meV per atom in nine of ten, but about one magnetic run in fifty ended in another state."}, "notes": ["A learned potential took the relaxation's first steps, and DFT finished it. No distortion of lower symmetry was looked for, except any that an order of spins or orbitals brings, so the crystal may be unstable against one.", "The hull is built from a list of measured and predicted phases of these elements, in the same method. Most of those were relaxed by a learned potential and then loosely by DFT, which in a few left the potential's cell as it was.", "In our tests the cohesive energies of 22 transition metals missed by 0.4 eV per atom on average, and a compound carries its elements' errors in proportion.", "The states at the Fermi level are averaged over about 0.1 eV.", "The formation energy is relative to ω-Zr (lower in r²SCAN than its usual form), bcc Nb, fcc Al and graphite.", "Our list of phases has no other structure of this formula, so none was compared."], "values": {"formation_energy_eV_per_atom": -0.671, "energy_above_hull_meV_per_atom": 47, "cohesive_energy_eV_per_atom": 6.5, "band_gap_eV": 0.0, "states_at_fermi_level_per_eV_per_atom": 0.31, "unenhanced_sommerfeld_coefficient_mJ_per_K2_per_mol_of_atoms": 0.74, "density_g_per_cm3": 5.86, "volume_Å3_per_atom": 15.81, "magnetic_order": "none", "dimensions_of_bonding": 3, "is_polar": true, "nearest_neighbours_Å": {"Nb–C": 2.2, "Zr–C": 2.28, "Nb–Al": 2.89}, "neighbours": {"Zr": "3 C at 2.28 Å, 3 Al at 3.02 Å, 3 Nb at 3.14 Å and 6 Zr at 3.20 Å", "Nb": "3 C at 2.20 Å, 3 Al at 2.89 Å, 3 Zr at 3.14 Å and 6 Nb at 3.20 Å", "Al": "3 Nb at 2.89 Å, 3 Zr at 3.02 Å and 6 Al at 3.20 Å [anticuboctahedron]", "C": "3 Nb at 2.20 Å and 3 Zr at 2.28 Å [CNb₃Zr₃ octahedron]"}, "lowest_mixture_of_other_formulas": [{"formula": "Zr2Nb4Al3C3", "space_group": "C2/c", "share_of_atoms": 0.643, "formation_energy_eV_per_atom": -0.689, "structure_is_from": "OQMD"}, {"formula": "Zr6C5", "space_group": "C2/m", "share_of_atoms": 0.196, "formation_energy_eV_per_atom": -0.975, "structure_is_from": "Alexandria"}, {"formula": "ZrAl2", "space_group": "P6_3/mmc", "share_of_atoms": 0.107, "formation_energy_eV_per_atom": -0.607, "structure_is_from": "the Materials Project"}, {"formula": "Nb2Al", "space_group": "P4_2/mnm", "share_of_atoms": 0.054, "formation_energy_eV_per_atom": -0.349, "structure_is_from": "the Materials Project"}], "energy_above_that_mixture_meV_per_atom": 47}, "structure": {"cell": {"a": 3.196, "c": 14.298}, "sites": [["Zr", "2b", "1/3", "2/3", 0], ["Nb", "2b", "1/3", "2/3", 0.3226], ["Al", "2b", "1/3", "2/3", 0.667], ["C", "2a", 0, 0, 0.4062]], "relaxed_in": "r²SCAN", "before_relaxation": {"source": "a calculated one from the Open Quantum Materials Database", "space_group": "P6_3mc", "cell": {"a": 3.21, "c": 14.309}, "sites": [["Zr", "2b", "1/3", "2/3", 0], ["Nb", "2b", "1/3", "2/3", 0.3221], ["Al", "2b", "1/3", "2/3", 0.6666], ["C", "2a", 0, 0, 0.4062]]}}, "notes_on_the_results": {"notes": ["Through its 3 C, Zr shares edges with 3 Nb, and corners with 6 Zr (Zr–C–Zr 89°) and 3 Nb. Through its 3 C, Nb shares edges with 3 Zr, and corners with 3 Zr and 6 Nb (Nb–C–Nb 93°). That count leaves out Al.", "No lower state came from starting with parallel or opposed spins."]}, "run_times": {"relaxation_and_ground_state": ["The learned potential PET-MAD, first guess at the structure, which DFT may not use (8 atoms): 14 s on 4 vCPUs (AMD EPYC).", "r²SCAN single point, 8 runs (8 atoms): from 8 s (363 k-points, light settings) to 15 s (1,024 k-points) on 4 vCPUs (AMD EPYC), summing to 92 s.", "r²SCAN single point, 3 runs (spin-polarised, light settings): from 16 s (16 atoms, 216 k-points) to 33 s (32 atoms, 108 k-points) on 16 vCPUs (AMD EPYC), summing to 66 s.", "r²SCAN relaxation (8 atoms, 432 k-points, 5 steps): 18 s on 4 vCPUs (AMD EPYC).", "r²SCAN relaxation (8 atoms, 1,024 k-points, 5 steps): 14 s on 16 vCPUs (AMD EPYC).", "r²SCAN single point with band energies (8 atoms, 432 k-points, bands at 164 k-points): 17 s on 4 vCPUs (AMD EPYC).", "Together these used 31 vCPU-minutes."]}}